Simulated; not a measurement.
{"formula": "RbCaUCl6", "space_group": "P-31c", "property": "refractive index and optical absorption", "method": {"name": "r²SCAN+U by independent particles, moved to HSE06's gap, without excitons, local fields, phonons or spin–orbit coupling", "program": "dft", "known_error": "We have no test on magnets, and in our tests on 54 other crystals with direct gaps over 1.2 eV, it missed the refractive index measured below the gap by 3% on average."}, "notes": ["In a magnet one shift for all transitions is crude, and those within an ion's own shell, which colour many such crystals, are missing. With uranium, spin–orbit coupling could lower the edge by anything from almost nothing to about 1.2 eV, and no value from this spectrum is corrected for that. If p, d or f levels of uranium form a band edge, spin–orbit coupling mixes them, which can brighten a weak or forbidden transition, though not one that parity forbids. r²SCAN+U misplaces the f levels of uranium, so the transitions from or to them are unreliable.", "Spin–orbit coupling, which is left out, splits a partly filled f shell, and may change the gap and this spectrum markedly.", "The onsets share the error of HSE06's gap. We have no test on such magnets, and in our tests on four magnetic dioxides of actinides HSE06 missed the measured gap by 0.3 eV on average.", "The remaining notes are on the crystal's structure and ground state.", "The ground state's moments on uranium are the spins alone, without the orbital moments that spin–orbit coupling brings. The real moments on uranium, and their order, may be quite different, or they may vanish.", "In our tests on UO₂, CeO₂ and CeF₃, the gap in r²SCAN+U was about 1 to 3 eV too narrow (against the measured gaps in Chen and Kaltsoyannis, J. Phys. Chem. C 126, 11426, 2022; Lukens et al., Chemical Science, 2023; and Itoh et al., Journal of Luminescence, 2009).", "With spin–orbit coupling a gap in r²SCAN+U is usually too narrow, so it needn't be nearer the real one than the gap without.", "r²SCAN+U can choose the wrong magnetic order, or give one to a crystal that really has none."], "caution": "The crystal's structure or ground state is in some doubt; see the notes after the results.", "structure": {"cell": {"a": 7.257, "c": 13.885}, "sites": [["Rb", "2b", 0, 0, 0], ["Ca", "2c", "1/3", "2/3", 0.25], ["U", "2d", "2/3", "1/3", 0.25], ["Cl", "12i", 0.0037, 0.374, 0.1391]], "relaxed_in": "r²SCAN+U (U = 1 eV on uranium)", "starting_structure": "a calculated one from the Alexandria database"}, "values": {"refractive_index_at_long_wavelengths": 1.63, "electronic_permittivity": 2.65, "refractive_index_at_589_nm": 1.66, "refractive_index_at_589_nm_by_polarisation": {"across c": 1.67, "along c": 1.64}, "birefringence_at_long_wavelengths": 0.023, "birefringence_at_589_nm": 0.026, "abbe_number": 25, "onset_of_direct_absorption_at_1_per_μm_eV": 3.37, "onset_above_band_gap_eV": 0.0, "onset_of_direct_absorption_at_10_per_μm_eV": 3.71, "direct_absorption_at_589_nm_per_μm": 0, "efficiency_of_an_ideal_solar_cell_0.5_μm_thick_by_direct_absorption_percent": 1.5}, "ground_state": {"method": "r²SCAN+U", "program": "dft", "energy_above_hull_meV_per_atom": 34, "magnetic_order": "ferromagnetic", "kind_of_order_is_decided_in_this_method": false}, "notes_on_the_results": {"notes": ["Every transition is moved up by 0.82 eV, which makes the least direct gap 3.37 eV, as in HSE06. That is also its band gap.", "The transition across r²SCAN+U's least direct gap, at M, is weak: its Kane energy 2|p|²/m is 0.07 eV, as a mean over polarisations (0.08 across c and 0.05 along c). Several states lie at each end, and the Kane energy is summed over those at one end. No transition at that point up to 3.0 eV higher has a mean Kane energy of 1 eV.", "Up to 10 eV, the mean ε₂, smoothed by 0.1 eV, has peaks of 1.1 at 3.9 eV, 3.1 at 7.8 eV and 3.3 at 8.6 eV.", "The remaining notes are on the crystal's structure and ground state.", "The magnetic order is undecided, since the lowest states are too close to rank with confidence. The spins lie 7.3 Å or more apart and hardly couple, so they would be paramagnetic at all but the lowest temperatures."]}, "run_times": {"this_property": ["HSE06 single point with band energies (18 atoms, 12 k-points, bands at 3 k-points, spin-polarised): 3.2 min on 16 vCPUs (AMD EPYC).", "HSE06 single point with band energies (18 atoms, 12 k-points, bands at 3 k-points, spin-polarised): 3.5 min on 32 vCPUs (Intel Xeon).", "PBEsol+U single point, 9 runs (18 atoms, 2×2×2 k-mesh, spin-polarised): 24 s to 13 min each on 4 vCPUs (Intel Xeon), summing to 61 min.", "PBEsol+U search for the lowest filling of the orbitals (18 atoms, 2×2×2 k-mesh, spin-polarised, light settings): 16 min on 4 vCPUs (Intel Xeon).", "r²SCAN+U single point with independent-particle optics, 2 runs (18 atoms, 75 k-points, spin-polarised): 27 s (1 k-point for the optics, 78 empty bands) and 8.4 min (142 empty bands, k·p interpolation between the k-points) on 16 vCPUs (AMD EPYC).", "Together these used 10 vCPU-hours."]}}